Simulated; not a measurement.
{"formula": "LaNi2Cu", "space_group": "R3m", "property": "electric field gradients and quadrupole couplings", "method": {"name": "r²SCAN", "program": "our DFT code", "known_error": "In our tests on 74 crystals, 83 quadrupole couplings of various elements lay typically 10% from the measured ones, and within 25% four times in five, though small ones can be far off."}, "notes": ["The gradients are for atoms at rest. Vzz is the tensor's principal value of largest size. A coupling is the size of eQVzz/h, for the isotope's tabulated quadrupole moment Q (Stone, IAEA, INDC(NDS)-0833, 2021). A site's number counts its element's sites in the structure's order."], "caution": "Some of these results are doubtful; see the notes after them.", "structure": {"cell": {"a": 4.11, "c": 14.366}, "sites": [["La", "3a", 0, 0, 0], ["Ni", "3a", 0, 0, 0.1926], ["Ni", "3a", 0, 0, 0.5064], ["Cu", "3a", 0, 0, 0.8054]], "relaxed_in": "r²SCAN", "starting_structure": "a calculated one from the Alexandria database"}, "values": {"sites": {"La": {"Vzz_1e21_V_per_m2": -11.9, "asymmetry": 0.0, "isotope": "139La", "quadrupole_coupling_size_MHz": 59.2, "highest_NQR_line_MHz": 12.7}, "Ni1": {"Vzz_1e21_V_per_m2": 5.06, "asymmetry": 0.0, "isotope": "61Ni", "quadrupole_coupling_size_MHz": 19.8, "highest_NQR_line_MHz": 9.9}, "Ni2": {"Vzz_1e21_V_per_m2": 3.03, "asymmetry": 0.0, "isotope": "61Ni", "quadrupole_coupling_size_MHz": 11.9, "highest_NQR_line_MHz": 5.94}, "Cu": {"Vzz_1e21_V_per_m2": 8.41, "asymmetry": 0.0, "Vzz_axis": "along c", "isotope": "63Cu", "quadrupole_coupling_size_MHz": 44.7, "highest_NQR_line_MHz": 22.4}}}, "ground_state": {"method": "r²SCAN", "program": "our DFT code", "energy_above_hull_meV_per_atom": 55, "magnetic_order": "none"}, "notes_on_the_results": {"notes": ["By Löwdin's projections, Cu's d orbitals hold 9.69 electrons, and dxy + dx²−y² − (dxz + dyz)/2 − dz² is −0.01, with z along the axis of Vzz. These counts move charge from anions to cations, so they compare only between sites with like neighbours, and to about 0.03 electron. A positive imbalance makes Vzz more positive, but uneven p orbitals, which aren't counted, often outweigh it.", "The gradient at Ni1 and Ni2 is less sure than the known error says. In our repeats of gradients over 0.3 × 10²¹ V/m² that passed our other checks, our DFT code's and VASP's sizes differed by over a quarter at 17 of 48 sites of Ni and 12 of 44 of Ir, against 4% of all others.", "At La, Ni1 and Ni2, a coarser mesh of k-points may change the gradient by up to a quarter, or by 0.04 × 10²¹ V/m² where it is small.", "The remaining notes are on the crystal's structure and ground state.", "Another structure of this formula, one from Alexandria in space group R-3m, lies 41 meV per atom below the crystal."]}, "run_times": {"this_property": ["Our DFT code, r²SCAN single point with electric field gradients (4 atoms, 15,680 k-points): 77 s on 16 vCPUs (Intel Xeon).", "Our DFT code, r²SCAN single point with electric field gradients (4 atoms, 5,600 k-points): 89 s on 4 vCPUs (Intel Xeon).", "Our DFT code, r²SCAN single point (4 atoms, 3,584 k-points): 67 s on 4 vCPUs (Intel Xeon).", "Together these used 31 vCPU-minutes."]}}